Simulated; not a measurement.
{"formula": "Hf3TaRu2", "space_group": "P4/mmm", "property": "plasma frequency and Fermi velocity", "method": {"name": "r²SCAN", "program": "The DFT code and BoltzTraP2 26.3.1", "known_error": "In our tests on 28 metals, its plasma frequencies missed the measured ones by 13% in the median and were mostly too high, most of all in the magnets Fe and FeSn, at 1.7 and 2.6 times the measured."}, "notes": ["BoltzTraP2 interpolated the bands from 462 irreducible k-points. The sums over the Fermi surface are at 300 K, without spin–orbit coupling. The plasma frequency is Drude's, unscreened. All electrons are taken to have one mean free path λ, which isn't calculated. Correlations that make electrons heavier are left out."], "values": {"plasma_frequency_eV": 4.79, "rms_fermi_velocity_1e5_m_per_s": 4.92, "resistivity_times_mean_free_path_1e-16_ohm_m2": 11.2, "lowest_plasma_frequency_eV": 3.59, "highest_plasma_frequency_eV": 5.29, "resistivity_times_mean_free_path_along_best_axis_1e-16_ohm_m2": 9.17, "resistivity_times_mean_free_path_along_worst_axis_1e-16_ohm_m2": 20.4}, "structure": {"cell": {"a": 3.226, "c": 10.304}, "sites": [["Hf", "1a", 0, 0, 0], ["Hf", "2g", 0, 0, 0.3136], ["Ta", "1d", 0.5, 0.5, 0.5], ["Ru", "2h", 0.5, 0.5, 0.1562]], "relaxed_in": "r²SCAN", "starting_structure": "a calculated one from the Alexandria database"}, "ground_state": {"method": "r²SCAN", "program": "dft", "energy_above_hull_meV_per_atom": 52, "magnetic_order": "none"}, "notes_on_the_results": {"notes": ["The plasma frequency is 5.29 eV in the ab plane and 3.59 along c, with a root mean square of 4.79. On their own k-mesh, these sums have 0.65 states per eV and atom at the Fermi level.", "The resistivity times λ is 9.17 × 10⁻¹⁶ Ω m² in the ab plane and 20.4 along c, with a harmonic mean of 11.2."]}, "run_times": {"this_property": ["r²SCAN single point with band energies, 4 runs (6 atoms, 392 k-points): from 13 s (bands at 84 k-points) to 41 s (bands at 320 k-points) on 4 vCPUs (AMD EPYC), summing to 1.9 min.", "r²SCAN single point with band energies (6 atoms, 392 k-points, bands at 462 k-points): 11 s on 16 vCPUs (AMD EPYC).", "BoltzTraP2, band interpolation and Boltzmann transport, 3 runs (6 atoms, 5 bands): from 4 s (84 irreducible k-points) to 5 s (462 irreducible k-points) on 4 vCPUs (AMD EPYC), summing to 14 s.", "Together these used 11 vCPU-minutes."]}}